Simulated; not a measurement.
{"formula": "CaNi2Ga3", "space_group": "P6/mmm", "property": "relaxed structure and formation energy", "method": {"name": "r²SCAN", "program": "dft", "known_error": "On alloys and other crystals with few anions or none in our tests, it missed measured formation enthalpies by 0.05 eV per atom and volumes by 1.5% on average. Its competing phases and elements may have used any of our builds. Put on one zero, their energies agreed within 0.13 meV per atom in nine of ten, but about one magnetic run in fifty ended in another state."}, "notes": ["A learned potential took the relaxation's first steps, and DFT finished it. No distortion of lower symmetry was looked for, except any that an order of spins or orbitals brings, so the crystal may be unstable against one.", "The hull is built from a list of measured and predicted phases of these elements, in the same method. Most of those were relaxed by a learned potential and then loosely by DFT, which in a few left the potential's cell as it was.", "In our tests the cohesive energies of 22 transition metals missed by 0.4 eV per atom on average, and a compound carries its elements' errors in proportion.", "The states at the Fermi level are averaged over about 0.1 eV.", "The formation energy is relative to fcc Ca, ferromagnetic fcc Ni and α-Ga."], "structure": {"cell": {"a": 5.301, "c": 3.888}, "sites": [["Ca", "1a", 0, 0, 0], ["Ni", "2c", "1/3", "2/3", 0], ["Ga", "3g", 0.5, 0, 0.5]], "relaxed_in": "r²SCAN", "before_relaxation": {"source": "a calculated one from the Alexandria database", "space_group": "P6/mmm", "cell": {"a": 5.387, "c": 3.906}, "sites": [["Ca", "1a", 0, 0, 0], ["Ni", "2c", "1/3", "2/3", 0], ["Ga", "3g", 0.5, 0, 0.5]]}}, "values": {"formation_energy_eV_per_atom": -0.454, "energy_above_hull_meV_per_atom": 60, "cohesive_energy_eV_per_atom": 3.77, "band_gap_eV": 0.0, "states_at_fermi_level_per_eV_per_atom": 0.59, "unenhanced_sommerfeld_coefficient_mJ_per_K2_per_mol_of_atoms": 1.39, "density_g_per_cm3": 6.43, "volume_Å3_per_atom": 15.77, "magnetic_order": "none", "dimensions_of_bonding": 3, "is_polar": false, "nearest_neighbours_Å": {"Ni–Ga": 2.47, "Ca–Ni": 3.06}, "neighbours": {"Ca": "6 Ni at 3.06 Å, 12 Ga at 3.29 Å and 2 Ca at 3.89 Å", "Ni": "6 Ga at 2.47 Å, 3 Ca at 3.06 Å and 3 Ni at 3.06 Å", "Ga": "4 Ni at 2.47 Å, 4 Ga at 2.65 Å and 4 Ca at 3.29 Å [icosahedron]"}, "lowest_mixture_of_other_formulas": [{"formula": "CaNi3Ga2", "space_group": "P6/mmm", "share_of_atoms": 0.444, "formation_energy_eV_per_atom": -0.461, "structure_is_from": "OQMD"}, {"formula": "CaGa2", "space_group": "P6_3/mmc", "share_of_atoms": 0.278, "formation_energy_eV_per_atom": -0.601, "structure_is_from": "the Materials Project"}, {"formula": "Ni2Ga3", "space_group": "P-3m1", "share_of_atoms": 0.278, "formation_energy_eV_per_atom": -0.426, "structure_is_from": "the Materials Project"}], "energy_above_that_mixture_meV_per_atom": 36}, "notes_on_the_results": {"notes": ["The crystal lies 60 meV per atom above another structure of this formula, one from the Materials Project in space group Cmcm. That structure has a formation energy of −0.514 eV per atom and 16.2 Å³ per atom, and is listed with 12 atoms in its primitive cell. On its own mesh of k-points, that structure's gap is zero in r²SCAN. The Materials Project or the COD lists a sample in that space group.", "No lower state came from starting with parallel or opposed spins."]}, "run_times": {"relaxation_and_ground_state": ["The learned potential PET-OMat, first guess at the structure, which DFT may not use (6 atoms): 9 s on 4 vCPUs (AMD EPYC).", "r²SCAN single point, 13 runs: from 6 s (6 atoms, 490 k-points, light settings) to 62 s (12 atoms, 216 k-points, spin-polarised, light settings) on 4 vCPUs (Intel Xeon), summing to 4.1 min.", "r²SCAN single point (12 atoms, 240 k-points, spin-polarised, light settings): 10 s on 16 vCPUs (Intel Xeon).", "r²SCAN relaxation (6 atoms, 490 k-points, 6 steps): 20 s on 4 vCPUs (Intel Xeon).", "r²SCAN single point with band energies (6 atoms, 640 k-points, bands at 202 k-points): 11 s on 4 vCPUs (Intel Xeon).", "Together these used 22 vCPU-minutes."]}}